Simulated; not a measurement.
{"formula": "NaMgP", "space_group": "P4/nmm", "property": "spin–orbit splittings at the band edges", "method": {"name": "r²SCAN with spin–orbit coupling", "program": "dft", "known_error": "In our tests on 11 semiconductors with no atom heavier than tellurium, r²SCAN's split-off energies were typically 5% under the measured ones (in Carrier and Wei, arXiv:cond-mat/0403409), while its gaps are usually too narrow, and its spin splittings have had only one test against measurement (Sakano et al., arXiv:1205.3005)."}, "notes": ["The bands, and so the gap, were made self-consistent with spin–orbit coupling, with no atom moved.", "The crystal has an inversion, which with time reversal keeps every level twofold, so no band's spins are split.", "Coordinates of k are in the reciprocal axes of the conventional cell.", "The remaining notes are on the crystal's structure and ground state.", "The gap in r²SCAN is typically 20 to 30% too narrow, by our tests."], "values": {"r²SCAN_gap_without_the_coupling_eV": 2.36, "r²SCAN_gap_with_the_coupling_eV": 2.34, "valence_top_at": "Γ", "conduction_bottom_at": "near k = (0, 0, 0.06)", "valence_spin_splitting_meV": 0, "valence_spin_splitting_coefficient_α_eV_Å": 0, "conduction_spin_splitting_meV": 0, "conduction_spin_splitting_coefficient_α_eV_Å": 0}, "structure": {"origin_choice": 2, "cell": {"a": 4.448, "c": 6.569}, "sites": [["Na", "2a", 0.75, 0.25, 0], ["Mg", "2b", 0.75, 0.25, 0.5], ["P", "2c", 0.25, 0.25, 0.2889]], "relaxed_in": "r²SCAN", "starting_structure": "a calculated one from the Alexandria database"}, "ground_state": {"method": "r²SCAN", "program": "dft", "energy_above_hull_meV_per_atom": 0, "magnetic_order": "none"}, "notes_on_the_results": {"notes": ["Without the coupling, the valence edge at Γ has three levels within 222 meV. With it, the second pair of levels there lies 30 meV lower than the first, and the third 241 meV lower. The closest fit to one threefold level has a split-off energy of 49 meV. That doesn't count as a value, since unrelated levels can fit so small an energy by chance.", "Without the coupling, the conduction edge isn't a threefold level that lies clear of the other bands, so it gets no split-off energy."]}, "run_times": {"this_property": ["r²SCAN+SOC single point with band energies (6 atoms, 64 k-points, with a search for the band edges over many further k-points): 7 s on 16 vCPUs (Intel Xeon)."]}}